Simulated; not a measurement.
{"formula": "C30H32Cl2Cu2N6O2S2", "space_group": "C2/m", "property": "spin–orbit splittings at the band edges", "method": {"name": "r²SCAN with spin–orbit coupling", "program": "dft", "known_error": "In our tests on 11 semiconductors with no atom heavier than tellurium, r²SCAN's split-off energies were typically 5% under the measured ones (in Carrier and Wei, arXiv:cond-mat/0403409), while its gaps are usually too narrow, and its spin splittings have had only one test against measurement (Sakano et al., arXiv:1205.3005)."}, "notes": ["The bands, and so the gap, were made self-consistent with spin–orbit coupling, with no atom moved.", "The crystal has an inversion, which with time reversal keeps every level twofold, so no band's spins are split.", "Coordinates of k are in the reciprocal axes of the conventional cell.", "The remaining notes are on the crystal's structure and ground state.", "r²SCAN binds monovalent Cu in halides too weakly against divalent Cu and the metal, by 0.3 to 0.5 eV for each Cu atom in our tests against measurement. So it makes the real CuCl, CuBr and CuI unstable, and halides with less Cu too stable.", "r²SCAN+rVV10 puts Cu's and Ag's filled d levels too high, so such a compound's gap is typically 0.6 to 1.1 eV too narrow, and can close."], "values": {"r²SCAN_gap_without_the_coupling_eV": 1.39, "r²SCAN_gap_with_the_coupling_eV": 1.37, "valence_top_at": "zone-boundary point k = (0.5, 0.5, 0)", "conduction_bottom_at": "near k = (0, 0.33, 0.5)", "valence_spin_splitting_meV": 0, "valence_spin_splitting_coefficient_α_eV_Å": 0, "conduction_spin_splitting_meV": 0, "conduction_spin_splitting_coefficient_α_eV_Å": 0}, "structure": {"cell": {"a": 10.526, "b": 15.077, "c": 10.632, "beta": 119.71}, "sites": [["N", "4g", 0, 0.1871, 0], ["N", "8j", 0.011, 0.3275, 0.6623], ["H", "8j", 0.1168, 0.2271, 0.4726], ["H", "8j", 0.1026, 0.0796, 0.6486], ["H", "8j", 0.1293, 0.1394, 0.2827], ["H", "8j", 0.1345, 0.3438, 1.0194], ["H", "8j", 0.1397, 0.4192, 0.8178], ["H", "8j", 0.1527, 0.0798, 0.9209], ["H", "8j", 0.1959, 0.0851, 0.5443], ["H", "8j", 0.258, 0.1507, 0.7048], ["Cu", "4h", 0, 0.3969, 0.5], ["C", "4g", 0, 0.0927, 0], ["C", "8j", 0.0032, 0.2334, 0.8874], ["C", "8j", 0.0605, 0.2497, 0.3612], ["C", "8j", 0.0676, 0.2009, 0.2549], ["C", "8j", 0.079, 0.3137, 0.913], ["C", "8j", 0.0806, 0.3574, 0.7998], ["C", "8j", 0.0841, 0.0459, 0.9546], ["C", "8j", 0.2073, 0.0882, 0.652], ["O", "4i", 0.3313, 0, 0.8997], ["S", "4i", 0.3288, 0, 0.7577], ["Cl", "4i", 0.3027, 0, 0.3897]], "relaxed_in": "r²SCAN+rVV10", "starting_structure": "a measured one from the Crystallography Open Database"}, "ground_state": {"method": "r²SCAN+rVV10", "program": "dft", "energy_above_hull_meV_per_atom": 230, "magnetic_order": "none"}, "notes_on_the_results": {"notes": ["Without the coupling, neither edge is a threefold level that lies clear of the other bands, so no split-off energy is given."]}, "run_times": {"this_property": ["r²SCAN single point, 2 runs (76 atoms): 11 s (16 k-points) and 20 s (63 k-points) on 16 vCPUs (AMD EPYC).", "r²SCAN single point with band energies, 3 runs (76 atoms, 16 k-points): from 16 s (bands at 15 k-points) to 40 s (bands at 68 k-points) on 16 vCPUs (AMD EPYC), summing to 94 s.", "r²SCAN+SOC single point with band energies (76 atoms, 16 k-points, with a search for the band edges over many further k-points): 40 s on 16 vCPUs (AMD EPYC).", "Together these used 44 vCPU-minutes."]}}